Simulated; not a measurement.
{"formula": "NiPtF2", "space_group": "R-3m", "property": "magnetic ground state among collinear orders", "method": {"name": "r²SCAN+U+rVV10 (U = 2.4 eV on Ni)", "program": "dft", "known_error": "On oxides and halides with a U in our tests, it told rightly whether a magnet has a net moment or is an antiferromagnet in 158 of 184, missed measured ordered moments by 0.3 μB on average, and gave an order to 10 of 11 that really have none. Its competing phases and elements may have used any of our builds. Put on one zero, their energies agreed within 0.13 meV per atom in nine of ten, but about one magnetic run in fifty ended in another state."}, "notes": ["The moments are spins alone, and a site's is that within a sphere whose radius is about 0.4 of its atom's shortest bond.", "The values with spin–orbit coupling rest on a further run, with no atom moved and the spins started along c. All the others leave it out.", "Moments that are too large can reverse the polarisation's sign, as they do in iron.", "The magnetic orders were compared without spin–orbit coupling, which is strong on Pt, and can change which is lowest."], "caution": "Some of these results are doubtful; see the notes after them.", "structure": {"cell": {"a": 2.761, "c": 25.992}, "sites": [["Ni", "3a", 0, 0, 0], ["Pt", "3b", 0, 0, 0.5], ["F", "6c", 0, 0, 0.3773]], "relaxed_in": "r²SCAN+U+rVV10 (U = 2.4 eV on Ni)", "starting_structure": "a calculated one from the Alexandria database"}, "values": {"magnetic_order": "ferromagnetic", "kind_of_order_is_decided_in_this_method": false, "net_moment_μB_per_formula_unit": 2.51, "magnetisation_T": 0.51, "site_moments_μB": {"Ni": 1.71, "Pt": 0.5, "F": 0.12}, "spin_polarisation_at_fermi_level_percent": -62, "with_spin_orbit": {"sizes_of_spin_moments_μB": {"Ni": 1.71, "Pt": 0.41}, "net_spin_moment_μB_per_formula_unit": 2.4}, "without_it_on_the_same_k_points": {"sizes_of_spin_moments_μB": {"Ni": 1.71, "Pt": 0.52}, "net_spin_moment_μB_per_formula_unit": 2.52}, "list_of_orders": [{"order": "parallel spins", "energy_meV_per_magnetic_atom": 0}, {"order": "spins opposed in none of the Ni–Ni pairs at 2.76 Å, none of the Pt–Pt pairs at 2.76 Å and half of the Ni–Pt pairs at 4.62 Å", "energy_meV_per_magnetic_atom": 0.3}, {"order": "Ni opposed to Pt (spins opposed in none of the Ni–Ni pairs at 2.76 Å, none of the Pt–Pt pairs at 2.76 Å and all of the Ni–Pt pairs at 4.62 Å) (0.7 μB on Pt)", "energy_meV_per_magnetic_atom": 0.6}]}, "ground_state": {"method": "r²SCAN+U+rVV10", "program": "dft", "energy_above_hull_meV_per_atom": 539}, "notes_on_the_results": {"notes": ["By their coarse meshes of k-points, the list's energies can be several meV off.", "The polarisation is averaged over about 0.1 eV, and is negative since it favours the minority spin.", "In a separate calculation of its elastic constants at 0 K, a strain lowered the structure's energy, so it came out mechanically unstable. These values are for it undistorted.", "The magnetic order is undecided, since the lowest states are too close to rank with confidence. One of them has opposed spins and no net moment, and the values are for another.", "This is the lowest state found from 11 collinear starts. The list's distances and energies, per Ni or Pt atom, are from rougher runs with fewer k-points, on the structure relaxed from parallel spins. With the two compared states relaxed and with the full k-points, the best other state lies 0.2 meV per Ni or Pt atom higher. The list leaves out further states, from +3.5 up.", "The electrons with a U may settle in several states, and this is the lowest that a search found in this cell.", "The crystal comes out as a metal with its U, which suits insulators: a U favours moments, and an order of charges or orbitals that would open a gap can be missed."]}}